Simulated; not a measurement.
{"formula": "La3Ni2Pd2Ge4", "space_group": "Immm", "property": "orbital make-up of the electronic states", "method": {"name": "r²SCAN, with Löwdin's projections of the states", "program": "our DFT code", "known_error": "In our tests on 61 crystals, our DFT code and VASP agreed within 0.05 eV on a centre and 1 point on a share nine times in ten, but another choice of orbitals often changes a share by 10 to 60% of itself, and typically moves a centre by 0.1 eV, or by 0.3 for an early metal's d and 0.7 for a metal's p."}, "notes": ["Our DFT code projects the states on free atoms' orbitals, made orthogonal by Löwdin's method, and our own script averages over energy, so counts and shares are approximate.", "A shell's centre is the mean energy of the middle 80% of its filled states, over all its element's atoms, and its marks are the means around their 10% and 90% points. Its count includes its share of the bonds, so a formally empty shell has one too.", "Energies are from the Fermi level, and states are counted down to −12 eV, or −17 for La 5d, Ge 4s and Ge 4p. A shell may have gaps between its marks, so its centre is a mean and needn't be a level. Weight in a distant band can pull a mark far out, and the centre too.", "Densities of states are of both spins, and are converged to about 5%, except beside narrow peaks and in dips. Those at the Fermi level are averaged over about 0.1 eV, so beside a steep edge they take in its tail.", "The rest of the states lies in shells that aren't named, such as most elements' outer s, or in no orbital, as between the atoms. Most metals' empty p shells aren't projected on, so their neighbours' counts and shares take in part of that weight.", "The d shell of La is wide enough to take in part of the neighbours' states, so its weight in the filled states and at the Fermi level can be too high.", "The f shell of La is empty in the free atom, so its count is mixed in from other states, and its weight in the filled states and at the Fermi level depends much on the projection."], "values": {"filled_shells": {"La 5d": {"electrons_per_atom": 2.0, "centre_eV": -2.51, "lower_mark_eV": -7.4, "upper_mark_eV": -0.3}, "La 4f": {"electrons_per_atom": 0.2, "centre_eV": -1.79, "lower_mark_eV": -4.7, "upper_mark_eV": -0.2}, "Ni 3d": {"electrons_per_atom": 8.9, "centre_eV": -1.93, "lower_mark_eV": -3.2, "upper_mark_eV": -0.8}, "Pd 4d": {"electrons_per_atom": 9.3, "centre_eV": -3.37, "lower_mark_eV": -4.3, "upper_mark_eV": -2.0}, "Ge 4s": {"electrons_per_atom": 1.4, "centre_eV": -8.8, "lower_mark_eV": -9.9, "upper_mark_eV": -4.7}, "Ge 4p": {"electrons_per_atom": 3.0, "centre_eV": -2.77, "lower_mark_eV": -5.1, "upper_mark_eV": -0.5}}, "states_at_the_fermi_level_per_eV_per_atom": 0.65, "mean_states_per_eV_per_atom_in_ranges_from_the_fermi_level": {"−1.5 to 0 eV": 0.75, "−0.3 to 0 eV": 0.69, "0 to 0.3 eV": 0.64, "0 to 1.5 eV": 0.49}, "shares_at_the_fermi_level_percent": {"La 5d": 32, "Ge 4p": 29, "Ni 3d": 21, "Pd 4d": 6, "La 4f": 4, "Ge 4s": 1, "the rest": 7}, "states_at_the_fermi_level_per_eV_per_atom_of_its_element": {"La 5d": 0.77, "La 4f": 0.089, "Ni 3d": 0.76, "Pd 4d": 0.22, "Ge 4s": 0.023, "Ge 4p": 0.51}}, "structure": {"cell": {"a": 4.172, "b": 4.324, "c": 24.781}, "sites": [["La", "2a", 0, 0, 0], ["La", "4j", 0.5, 0, 0.3469], ["Ni", "4i", 0, 0, 0.2497], ["Pd", "4j", 0.5, 0, 0.1013], ["Ge", "4i", 0, 0, 0.4495], ["Ge", "4j", 0.5, 0, 0.2043]], "relaxed_in": "r²SCAN", "starting_structure": "a calculated one from the Open Quantum Materials Database"}, "ground_state": {"method": "r²SCAN", "program": "our DFT code", "energy_above_hull_meV_per_atom": 0, "magnetic_order": "none"}, "notes_on_the_results": {"notes": ["Within 1.5 eV of the Fermi level the density of states, per eV and atom and averaged over about 0.1 eV, is highest (1.31) at the lower end of that range. Within 1.5 eV of the Fermi level it is lowest (0.33) at the upper end of that range."]}, "run_times": {"this_property": ["Our DFT code, r²SCAN single point with density of states (11 atoms, 9×9×9 k-mesh, 16×16×16 k-mesh for the density of states): 93 s on 16 vCPUs (Intel Xeon)."]}}